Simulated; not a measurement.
{"what": "Modifying a surface, as before an etch: added Br, on bare Ge(100), with buckled dimers (p(2×2))", "coverage": "6 Br atoms in the cell, which is 4.7 per nm², or 3/4 for each (1×1) cell of the unreconstructed face", "series": "The coverage changes, through 2, 4, 6, 8, 10, 12 and 16 in the cell.", "method": "Plane-wave PAW DFT in our DFT code, with a smooth cutoff centred on 570 eV, a Γ-centred 3×3 mesh, a dipole correction, and Gaussian smearing of 0.02 eV, extrapolated to zero. Slabs and gases were relaxed in r²SCAN+rVV10. RPBE, rev-vdW-DF2 and HSE06 are single points on the r²SCAN+rVV10 structures and lattice, and of those only rev-vdW-DF2 has dispersion. The cell keeps the untreated lattice, so a modified layer can be strained. Energies have no zero-point, thermal or spin–orbit terms, and none is a barrier. Each slab's energy had a search for lower electronic states, spin-polarised ones included (a lighter one in HSE06). Each gas is the lowest of a few shapes, in each functional's own lowest spin, which needn't be the measured ground state.", "starting_surface": "Ge₅₆H₁₆, over 128.0 Å². The slab was cut from the bulk crystal, with 7 atomic layers and an H-capped back. The lowest 2 layers and their H are held. The p(2×2) buckling stands in for the real face's closely related c(4×2).", "search": "Basin hopping with short anneals, on the learned potentials PET-MAD-XS and PET-MAD-S (1.6), which have no spin, tried 5,322 structures, with the added atoms on the surface, in its bonds and beneath it. The lowest structures on like materials and with other added elements were also tried here, first on a learned potential. The structure shown was missed by this coverage's own search, and made from the lowest with another element in the added one's place. The surface's own atoms could move, but none was added or lost. A structure didn't count if a molecule had come off, if two like added atoms had bonded, if one lay among the held atoms, or if it stood over 6 Å above the starting top. DFT calculated 17 of them and relaxed 8, with PET-MAD-S choosing the optimiser's steps. The lowest in this cell needn't be the real surface's form, nor one that it can reach.", "known_errors": "This kind's check against measurements passed for structures, and missed for energies and levels. In r²SCAN+rVV10, 25 bond lengths of adatoms on metals, Si and Ge were off by a mean 1.3% (0.03 Å), and the commonest site was right in all 30 layers, though for I on Ni(100) the lowest structure was a rebuilt one, and not the measured overlayer. It overbound H, O, Cl and I on metals by a mean 12% of the bond to the free atom (0.41 eV in 14 cases, against a mark of 8%), and by 28% in the four with a halogen. On those 14, rev-vdW-DF2 erred by 12% and RPBE by 5%. They take the lowest calculated coverage, which can be below the measured one. In r²SCAN+rVV10, eight changes of a work function, ionisation energy or electron affinity were off by a mean 38% (0.51 eV, against a mark of 25%), and 11 of 12 measured signs were right. The largest error was 87% (2.6 eV), for O on diamond, where the search found a rebuilt layer that the real surface needn't have. No binding energy was checked on a semiconductor. Against nine measured enthalpies of reactions among main-group gases, the bare electronic energies were off by a mean 2% (0.16 eV) in r²SCAN+rVV10, 8% in RPBE, 5% in rev-vdW-DF2 and 2% in HSE06. Against four of tungsten's fluorides, which also lack spin–orbit coupling, r²SCAN+rVV10 overbound by a mean 7% (0.9 eV). Removal energies haven't been checked against measurements, and aren't etch rates. They can jump by several eV between coverages, with how well the hole heals. Of about 1,600 whose remaining atoms another calculation also reached, a fifth were over 10% lower with the rest in its lowest known form. RPBE's removal energies can be far below the others'. In one test each on Si, TiN and HfO₂, relaxing the slabs in RPBE at its own volume raised them by 1, 5 and 19% (up to 0.65 eV), which closed under a fifth of that difference. A second search, twice as hard and from another seed, ended over 0.05 eV a cell above or below the first in 3 of 78 plain overlayers, and in 33 of 76 rebuilt layers. Those 33 differed by a median 3% of the mean reaction energy (0.04 eV), and four by over 10%. On the same structures and one k-point, VASP differed from our DFT code by a mean 0.7% in both 173 reaction energies (0.01 eV) and 100 removal energies (0.03 eV).", "lowest_structure_in_r²SCAN+rVV10": "The added atoms lie on the surface, and break none of its back bonds.", "reaction_energies_eV (negative is downhill)": [{"reaction": "1/2 Br₂(g) → Br(surface)", "mean_from_the_starting_surface": {"r²SCAN+rVV10": -2.0, "RPBE": -1.48, "rev-vdW-DF2": -1.74, "HSE06": -1.8}, "methods_on_its_sign": "they agree", "mean_from_4_to_6_in_the_cell": {"r²SCAN+rVV10": -1.97, "RPBE": -1.41, "rev-vdW-DF2": -1.71, "HSE06": -1.75}}, {"reaction": "Br(g) → Br(surface)", "mean_from_the_starting_surface": {"r²SCAN+rVV10": -3.17, "RPBE": -2.6, "rev-vdW-DF2": -2.98, "HSE06": -2.93}, "methods_on_its_sign": "they agree"}, {"reaction": "HBr(g) → Br(surface) + 1/2 H₂(g)", "mean_from_the_starting_surface": {"r²SCAN+rVV10": -1.48, "RPBE": -1.01, "rev-vdW-DF2": -1.3, "HSE06": -1.25}, "methods_on_its_sign": "they agree"}], "taking_off_an_atom": {"about": "The energy to take one atom of the surface into the gas, alone or with ligands from within 5 Å. PET-MAD-S ranked up to 12 unlike atoms that have enough within that reach, mostly with only their own and the nearest others, and DFT relaxed what the easiest of those left behind. That had no further search, so each value is an upper bound on its reaction's energy in this cell. A lone atom was taken from a modified site. Bonds and moves are net changes, since a like atom can drop into the hole. Only these products were tried.", "from_this_surface": [{"leaves_as": "GeBr(g)", "its_unpaired_electrons_in_r²SCAN+rVV10": 1, "energy_eV": {"r²SCAN+rVV10": 4.62, "RPBE": 3.12, "rev-vdW-DF2": 3.67, "HSE06": 4.52}, "methods_on_the_sign": "they agree", "bonds_cut": {"Ge–Ge": 3}, "net_bonds_gained_by_the_rest": {"Ge–Br": 1}, "its_ligands": "It had 1 of its 1 ligand already.", "atoms_tried": 10, "largest_move_of_the_rest_Å": 2.51, "doubts": ["Some of these results are doubtful; see the notes after them."], "notes_on_the_results": {"doubts": ["It has little or no gap in r²SCAN+rVV10, and the mesh was chosen for a slab with one."]}}, {"leaves_as": "GeBr₂(g)", "its_unpaired_electrons_in_r²SCAN+rVV10": 0, "energy_eV": {"r²SCAN+rVV10": 3.72, "RPBE": 1.96, "rev-vdW-DF2": 2.83, "HSE06": 3.17}, "methods_on_the_sign": "they agree", "bonds_cut": {"Ge–Ge": 3, "Ge–Br": 2}, "its_ligands": "It had none of its 2 ligands, and took 2 from other atoms.", "atoms_tried": 8, "largest_move_of_the_rest_Å": 0.63}, {"leaves_as": "GeBr₄(g)", "its_unpaired_electrons_in_r²SCAN+rVV10": 0, "energy_eV": {"r²SCAN+rVV10": 5.0, "RPBE": 2.95, "rev-vdW-DF2": 4.1, "HSE06": 4.28}, "methods_on_the_sign": "they agree", "bonds_cut": {"Ge–Ge": 3, "Ge–Br": 3}, "its_ligands": "It had 1 of its 4 ligands, and took 3 from other atoms.", "atoms_tried": 2, "largest_move_of_the_rest_Å": 0.6}], "from_the_starting_surface": [{"leaves_as": "Ge(g)", "its_unpaired_electrons_in_r²SCAN+rVV10": 2, "energy_eV": {"r²SCAN+rVV10": 5.17, "RPBE": 4.04, "rev-vdW-DF2": 4.58, "HSE06": 4.93}, "methods_on_the_sign": "they agree", "bonds_cut": {"Ge–Ge": 3}, "atoms_tried": 4, "largest_move_of_the_rest_Å": 0.74}]}, "the_modified_layer": {"about": "All in r²SCAN+rVV10, as means over each group. For the surface's own atoms, two numbers are the values before and after the modification. Bonds are judged by distance. A back bond joins two of the starting surface's atoms, other than H and terminal groups, and counts as broken once it's 25% longer or another atom has gone into it. ICOHP (more negative for a stronger covalent bond, and not a bond energy) and the bond order ICOBI come from our DFT code's own, still provisional projection, and compare only between bonds of the same elements. Bader's charges are left out where their basins are in doubt. Löwdin's depend on the projection, and show only trends.", "added_atoms": [{"atoms": "6 Br, bonded to 1 Ge", "height_over_those_Å": 2.17, "Bader_charge_e": -0.43, "Löwdin_charge_e": -0.15, "Br–Ge": {"length_Å": 2.313, "ICOHP_eV": -5.86, "ICOBI": 0.93}}], "lowest_and_highest_added_atom_over_the_starting_top_Å": [1.75, 1.76], "mean_distance_to_the_nearest_like_added_atom_Å": {"Br": 4.03}, "the_surface's_atoms": [{"atoms": "6 Ge, bonded to 1 Br of the added atoms", "rise_Å": 0.0, "Bader_charge_e": [0.07, 0.41], "change_of_Löwdin_charge_e": 0.18, "back_bonds_an_atom": {"before": 3.0, "kept": 3.0}, "kept_back_bonds": {"to": "Ge", "length_Å": [2.5, 2.478], "ICOHP_eV": [-4.86, -4.93], "ICOBI": [0.904, 0.832]}}], "broken_back_bonds_in_the_cell": 0}, "levels_eV": {"about": "The edges are the highest filled and lowest empty levels on the mesh, from the vacuum over the top face. The whole slab's are often states of its untreated back, so the upper half's take only levels with a third or more of their weight above about the starting slab's middle, and can jump by 1 eV or more as a level crosses that share. They are a thin slab's, which may be surface states, and aren't the bulk's ionisation energy or electron affinity.", "edges": {"r²SCAN+rVV10": {"before": {"whole_slab": [-4.97, -4.65], "upper_half": [-4.97, -4.65]}, "after": {"whole_slab": [-5.94, -5.14], "upper_half": [-5.94, -5.14]}}, "HSE06": {"before": {"whole_slab": [-5.07, -4.41], "upper_half": [-5.07, -4.41]}, "after": {"whole_slab": [-6.15, -4.96], "upper_half": [-6.15, -4.96]}}}, "rise_of_the_vacuum_level_over_the_held_atoms'_potential": {"r²SCAN+rVV10": 0.94, "RPBE": 0.95, "rev-vdW-DF2": 0.96, "HSE06": 1.04}}, "other_structures": {"others_that_r²SCAN+rVV10_relaxed_to_within_0.01_to_0.2_eV_a_cell": 0}, "structure": {"about": "Relaxed in r²SCAN+rVV10, in Cartesian Å, and without its 48 deepest atoms.", "cell": [[11.313, 0.0, 0.0], [0.0, 11.313, 0.0], [0.0, 0.0, 29.0]], "added": ["Br 8.43 2.73 13.43", "Br 2.92 8.54 13.43", "Br 0.09 5.57 13.43", "Br 5.57 5.56 13.43", "Br 0.10 0.09 13.43", "Br 8.41 8.56 13.43"], "others": ["Ge 5.31 0.35 11.76", "Ge 10.80 6.17 11.28", "Ge 9.01 7.96 11.28", "Ge 6.21 5.10 11.25", "Ge 0.56 10.76 11.25", "Ge 7.95 3.27 11.23", "Ge 2.38 9.02 11.23", "Ge 3.61 2.04 10.95", "Ge 6.89 1.39 10.07", "Ge 4.27 10.08 10.07", "Ge 9.83 4.29 10.03", "Ge 1.36 7.14 10.03", "Ge 9.96 9.84 10.02", "Ge 7.13 7.01 10.02", "Ge 4.31 4.18 10.01", "Ge 1.48 1.35 10.01", "Ge 8.46 0.01 8.73", "Ge 5.65 8.51 8.73", "Ge 0.00 2.84 8.69", "Ge 2.82 5.65 8.69", "Ge 8.49 5.65 8.48", "Ge 0.00 8.48 8.48", "Ge 5.68 2.79 8.47", "Ge 2.87 11.29 8.47"]}, "run_times": ["r²SCAN+rVV10 relaxation of the starting surface in our DFT code, with other functionals' single points (72 atoms): 644 s on 16 vCPUs (AMD EPYC).", "r²SCAN+rVV10 relaxations of a gas in our DFT code, with other functionals' single points, 8 runs (1 to 5 atoms): 29 to 864 s each on 8 vCPUs (AMD EPYC, Intel Xeon).", "r²SCAN+rVV10 relaxations with the treatment undone, in our DFT code (72 atoms): 275 s on 16 vCPUs (Intel Xeon Platinum 8488C).", "r²SCAN+rVV10 relaxations of the surfaces that products leave behind, in our DFT code, with other functionals' single points, 2 runs (71 to 76 atoms): 2,861 to 15,212 s each on 16 vCPUs (AMD EPYC, Intel Xeon 6975P-C).", "HSE06 single points in our DFT code, from r²SCAN+rVV10's states (71 atoms): 132 s on one H200.", "basin hopping on the learned potentials PET-MAD-XS and PET-MAD-S (1.6), 2 runs (78 atoms): 897 to 1,027 s each on 16 vCPUs (AMD EPYC, Intel Xeon).", "r²SCAN+rVV10 relaxations of a coverage's candidates in our DFT code, with other functionals' single points, 2 runs (78 atoms): 1,897 to 7,172 s each on 16 vCPUs (Intel Xeon, Intel Xeon 6975P-C).", "relaxations with a learned potential, and not DFT, 2 runs (78 atoms): 1 s each on one shared H100.", "HSE06 single points in our DFT code, from r²SCAN+rVV10's states (76 atoms): 200 s on one H100.", "a look for atoms to remove, on the learned potential PET-MAD-S (1.6): 41 s on 16 vCPUs (Intel Xeon)."]}